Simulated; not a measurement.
{"formula": "Ba2Cu2Cd2S5", "space_group": "C2/m", "property": "point defect", "of": {"defect": "La on Ba's site"}, "method": {"name": "r²SCAN supercell at one k-point, searched from several starting structures in PBEsol, corrected for its size, and set against HSE06's band edges", "program": "VASP 6.6.1, with our DFT code for the band edges and the permittivity, and pydefect 0.10.1 for the correction"}, "notes": ["Charges from +1 to −1 were calculated, in a supercell of 55 atoms whose images lie 10.1 Å apart. There, at one mean-value k-point, away from Γ, VASP relaxed eleven defect structures with PBEsol, and then, with r²SCAN, the best at each charge that the defect held. A relaxation stops, often at its first step in the second functional, once it is predicted to gain under 4 meV more in the first or 8 meV in the second, and that gain is counted. One that runs out of steps may have up to 50 meV left. The size correction (after Kumagai and Oba) uses a static permittivity of 11.6 to 19.9 by axis.", "This La has its usual valence at a charge of +1, so at −1 the last electrons may be trapped on the host's atoms beside it. Only the nearest neighbours are listed, so longer bonds may be left out.", "The remaining notes are on the crystal's structure and ground state.", "r²SCAN puts Cu's and Ag's filled d levels too high, so such a compound's gap is typically 0.6 to 1.1 eV too narrow, and can close."], "caution": "Some of these results are doubtful; see the notes after them.", "structure": {"cell": {"a": 14.717, "b": 4.102, "c": 9.204, "beta": 113.58}, "sites": [["Ba", "4i", 0.3298, 0, 0.8038], ["Cu", "4i", 0.3759, 0, 0.4533], ["Cd", "4i", 0.0503, 0, 0.7572], ["S", "2a", 0, 0, 0], ["S", "4i", 0.1285, 0, 0.4409], ["S", "4i", 0.3369, 0, 0.1852]], "relaxed_in": "r²SCAN", "starting_structure": "a calculated one from the Open Quantum Materials Database"}, "values": {"host_band_gap_eV": 2.19, "stable_charges": null, "transition_levels": [{"charges": "+1/0", "above_valence_band_eV": null, "below_conduction_band_eV": null}], "formation_energy_with_fermi_level_at_valence_band_top_eV": {"+1": 0.1, "0": null}, "formation_energy_with_fermi_level_in_mid_gap_eV": 1.19, "growth_for_these_energies": {"favours_the_defect": "most", "chemical_potentials_from_elements_at_0_K_eV": {"La": -5.59, "Ba": -4.21}, "in_equilibrium_with": ["the phases into which the crystal would decompose, in its place", "elemental Cu", "solid CdS from the Materials Project", "solid Ba₂CdS₃ from the Materials Project", "solid BaCu₃S₃ from Alexandria", "solid BaLaCuS₃ from the Materials Project"]}}, "ground_state": {"method": "r²SCAN", "program": "our DFT code", "energy_above_hull_meV_per_atom": 9, "magnetic_order": "none"}, "notes_on_the_results": {"notes": ["Aligned by the mean electrostatic potential, HSE06's valence-band top lies 0.61 eV below r²SCAN's, and its conduction-band bottom 0.09 eV above r²SCAN's, whose gap is 1.49 eV with the supercell's settings. Unless it is said below, a deep level stays put while those edges move, so its depth changes by that edge's shift.", "The level (+1/0) isn't settled: at a charge of 0, the search for a trapped electron found only one that has at most a quarter of its orbital on any one atom, and whose depth this method can't give. Such a carrier can still be a small polaron that one atom shares with its neighbours. By r²SCAN or r²SCAN+rVV10, with the self-interaction taken out, most that we examined had over two thirds of their orbital on seven atoms. Whatever that state's energy, the charges +1 and −1 cross 1.64 eV above the valence-band top and 0.55 eV below the conduction-band bottom, so the donor level is at least that deep.", "At a charge of +1, it has 8 S at 2.99 to 3.64 Å and 3 Cu at 3.36 to 3.54 Å, where Ba had 8 S at 3.18 to 3.47 Å and 3 Cu at 3.55 to 3.64 Å. At a charge of −1, it has 7 S at 2.82 to 3.47 Å and 2 Cu at 3.33 to 3.59 Å, where Ba had 8 S at 3.18 to 3.47 Å and 3 Cu at 3.55 to 3.64 Å (of which 1 Cu is now 3.89 Å away and 1 S is now 3.84 Å away), and one Cd atom has moved 0.7 Å away from the defect's site.", "These energies put the crystal 9 meV per atom above its competing phases of other formulas, which is within the functional's error, so it is taken as level with them, which narrows the chemical potentials' range or fixes them.", "At a charge of −1 at least one starting structure didn't settle, or rearranged the whole cell, and is left out. Where La has a partly filled d or f shell, its levels are less sure, since r²SCAN misplaces such a shell.", "These further numbers aren't settled. A state at a charge of 0 isn't counted, since a carrier might trap itself more deeply. If it is counted, then by r²SCAN's own states, at +1, 0 and −1, the metastable (+1/0) lies 0.20 eV below the conduction-band bottom. At a charge of 0 the search for a trapped electron found one that is bound by 0.36 eV, but only 16% of it lies on its leading atom. The distortion that traps the electron costs 0.93 eV, so that its light would peak at 0.90 eV.", "Whether a charge more negative than 0 is stable isn't known, since that turns on an energy that this method can't give.", "These numbers aren't settled, and are only for information. The charges that came out stable are +1 and −1. With the Fermi level at the valence-band top, the formation energy came out at 2.27 eV or less at a charge of 0 and 3.38 eV at −1. A bound isn't a run's energy, but that of the next charge with a weakly bound carrier added. Counted from the valence-band top, the runs put the level (+1/−1) at 1.64 eV."], "on_the_method": {"known_error": "Twenty donors' levels were 0.15 eV from measured ones on average, but the seven deeper than 0.1 eV were 0.4 off and the worst 1.4; formation energies were 0.5 eV off for Schottky and Frenkel pairs, nearly all in halides, and a like calculation of neutral oxygen vacancies was 0.8 eV off."}}, "run_times": {"this_property": ["Our DFT code, r²SCAN single point (11 atoms, 36 k-points): 12 s on 4 vCPUs (Intel Xeon).", "Our DFT code, HSE06 single point with band energies (11 atoms, 60 k-points, bands at 5 k-points): 3.1 min on 16 vCPUs (Intel Xeon).", "Our DFT code, r²SCAN single point with band energies (11 atoms, 108 k-points, bands at 4 k-points): 21 s on 4 vCPUs (Intel Xeon).", "Our DFT code, r²SCAN DFPT Γ-point phonons, permittivity and Born charges with their ground state (11 atoms, 108 k-points, further k-points of its own for the field's response): 80 s on 16 vCPUs (AMD EPYC).", "pydefect, finite-size charge corrections, 18 runs: 2 to 3 s each on 4 vCPUs, summing to 42 s.", "Its runs, timed or not, include those on the perfect crystal, and any on an element, but not those behind its hull of competing phases."]}}